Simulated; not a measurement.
{"formula": "Fe3Sn2", "space_group": "R-3m", "property": "magnetic moments under pressure", "method": {"name": "r²SCAN, from cells of slightly less and more volume with the shape and atoms relaxed, at 0 K", "program": "dft", "known_error": "In our tests of r²SCAN on three strongly magnetic metals, the net moment's fall with pressure was within 12% of the measured one in two of them, but three times too small in YFe₂, and in 29 crystals whose d ln m/d ln V was 1 or more, another meta-GGA found no magnetic order in half, and typically differed by a factor of two in the rest."}, "notes": ["The values leave out spin–orbit coupling.", "The remaining notes are on the crystal's structure and ground state.", "r²SCAN puts the magnetic metals Cr, Fe and Co too low in energy beside many of their compounds, so one that has been made can seem unstable, most of all where that element is among its competing phases. r²SCAN puts grey tin, the reference for Sn, about 0.1 eV per atom too far below white tin, the metal (against the real difference in Mehl et al., arXiv:2010.07168). So a metal's formation energy can be about 0.1 eV too high for each Sn atom, as our fit to measured intermetallics also finds, with a wide scatter. That changes its energy above the hull only where elemental Sn is a competing phase.", "r²SCAN can give a metal moments that are too large, or that the real one lacks, and can choose the wrong order."], "caution": "Some of these results are doubtful; see the notes after them.", "structure": {"cell": {"a": 5.326, "c": 20.006}, "sites": [["Fe", "18h", 0.1598, 0.8402, 0.4469], ["Sn", "6c", 0, 0, 0.1043], ["Sn", "6c", 0, 0, 0.3303]], "relaxed_in": "r²SCAN", "starting_structure": "a calculated one from the Materials Project"}, "values": {"log_moment_slope_with_log_volume": 0.92, "hydrostatic_bulk_modulus_GPa": 83.5}, "ground_state": {"method": "r²SCAN", "program": "dft", "energy_above_hull_meV_per_atom": 70, "magnetic_order": "ferromagnetic"}, "notes_on_the_results": {"notes": ["With 2% less and more volume (steps of 0.02 in ln V), and the shape and atoms relaxed, in the same magnetic order, the pressure changes by +1.69 and −1.65 GPa, which is a bulk modulus of 83.5 GPa. Each 1% of volume changes a by 0.23% and c by 0.54%.", "The integral of the spin density's size, which is 1.73 μB per atom, changes by −1.96% when squeezed and by +1.73% when stretched, so d ln m/d ln V is 0.92. The net moment changes by −0.158 and +0.143 μB per formula unit.", "Its elastic constants give a hydrostatic bulk modulus of 75.3 GPa instead, so the modulus and any slopes are rough.", "The remaining notes are on the crystal's structure and ground state.", "Learned potentials relaxed some other structures of this formula and put them higher, and DFT didn't calculate them, so one may still be lower."]}, "run_times": {"this_property": ["r²SCAN relaxation in a fixed cell, 7 runs (10 atoms, 675 k-points, spin-polarised): from 32 s (2 steps) to 1.8 min (5 steps) on 16 vCPUs (AMD EPYC), summing to 6.5 min."]}}